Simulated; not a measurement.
{"formula": "Ti7V6", "space_group": "R-3m", "property": "magnetic ground state among collinear orders", "method": {"name": "r²SCAN", "program": "dft", "known_error": "On metals with no moment on V to Ni or in an f shell in our tests, it told rightly whether a magnet has a net moment or is an antiferromagnet in 4 of 7, gave moments to 7 of 18 that have no magnetic order, and made weak magnets' moments several times too large. Its competing phases and elements may have used any of our builds. Put on one zero, their energies agreed within 0.13 meV per atom in nine of ten, but about one magnetic run in fifty ended in another state."}, "notes": ["The moments are spins alone, and a site's is that within a sphere whose radius is about 0.4 of its atom's shortest bond.", "A label such as Ti1 counts that element's sites, in the structure's order.", "Moments that are too large can reverse the polarisation's sign, as they do in iron.", "In our tests r²SCAN made most magnetic metals' net moments too large, a few by over half. A weak moment can be several times too large, and even a large one may not be real."], "caution": "Some of these results are doubtful; see the notes after them.", "structure": {"cell": {"a": 4.912, "c": 28.962}, "sites": [["Ti", "3a", 0, 0, 0], ["Ti", "6c", 0, 0, 0.1666], ["Ti", "6c", 0, 0, 0.3521], ["Ti", "6c", 0, 0, 0.4569], ["V", "18h", 0.1648, 0.8352, 0.7441]], "relaxed_in": "r²SCAN", "starting_structure": "a calculated one from the Open Quantum Materials Database"}, "values": {"magnetic_order": "ferromagnetic", "kind_of_order_is_decided_in_this_method": true, "net_moment_μB_per_formula_unit": 4.26, "magnetisation_T": 0.25, "site_moments_μB": {"Ti1": 0.21, "Ti2": 0.58, "Ti3": 0.48, "Ti4": -0.07, "V": 0.12}, "spin_polarisation_at_fermi_level_percent": -30, "list_of_orders": [{"order": "parallel spins", "energy_meV_per_magnetic_atom": 0}, {"order": "spins opposed in none of the Ti2–Ti2 pairs at 2.84 Å and all of the Ti2–Ti4 pairs at 3.10 Å", "energy_meV_per_magnetic_atom": 7.8}, {"order": "another order (0.2 to 0.4 μB on only 3/7 of the Ti)", "energy_meV_per_magnetic_atom": 9.5}]}, "ground_state": {"method": "r²SCAN", "program": "dft", "energy_above_hull_meV_per_atom": 152}, "notes_on_the_results": {"notes": ["By their coarse meshes of k-points, the list's energies can be several meV off.", "The polarisation is averaged over about 0.1 eV, and is negative since it favours the minority spin.", "This is the lowest state found from 22 collinear starts. The list's distances and energies, per magnetic atom, are from rougher runs with fewer k-points, on the structure relaxed from parallel spins. With the two compared states relaxed and with the full k-points, the best other state lies 5.7 meV per magnetic atom higher. The list leaves out further states, from +9.5 up. The atoms that count as magnetic here are 4/7 of the Ti."]}}